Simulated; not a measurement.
{"series": "The Si vacancy on ZrSi (CrB type)", "what_changes": "the face", "about": "These values are gathered from the members' own records, and the series may have further members that aren't given here. A pair of members is compared in the methods that have both. The methods disagree on it if two put it in opposite orders, each by more than any stated margin, and it's otherwise too close to tell if one is within that margin. Signs are counted likewise. A percentage is null where the mean size is within the margin. Agreement between methods doesn't show that they're right.", "quantities": [{"quantity": "its migration barrier in the easiest direction, in eV", "methods_and_checks": ["Plane-wave DFT, on the structures of each member's meta-GGA, which began from a learned potential's search. PBEsol and RPBE are single points. A migration barrier is the highest saddle of the lowest route found on which the defect advances without end, over the lowest form that has the same atoms, which needn't lie on that route. The faces are bare and relaxed, and are ideal cuts unless a note says otherwise. A plane's energy here is the mean of an ideal cut's two sides, so a single face of another plane can be lower. This method missed its lab check. The main method differed from 11 measured barriers of a metal's own adatom, on faces of Al, Cu, Ir, Rh and W, by 22% on average (9 too high), and gave no value for 1 more. Our limit for passing is 20%. Vacancies, formation energies and compounds' faces are unchecked."], "members": [{"member": "(001)", "note": "Its cell has 60 sites. Its lowest form, or one on its route, disturbs atoms half a cell apart, and so feels its own image. A larger cell could change its energies by more than in our tests. A repeat in a wider cell, of 96 sites, isn't used, since it lacks a barrier, in some direction or method, that this one has. In r²SCAN the Si adatom on (001) forms for under 0.15 eV, so in equilibrium this face wouldn't stay as it was cut.", "r²SCAN": 1.17, "PBEsol": 1.29, "RPBE": 1.09}, {"member": "(010)", "note": "Its cell has 64 sites.", "r²SCAN": 2.03, "PBEsol": 2.03, "RPBE": 1.86}, {"member": "(111)", "note": "Its cell has 64 sites. The search found other magnetic states, lower by up to 0.08 eV in r²SCAN. Their energies are used, but their structures weren't relaxed again. r²SCAN tends to overstate metals' magnetism.", "r²SCAN": 3.2, "PBEsol": 3.15, "RPBE": 2.92}], "agreement": {"margin": 0.05, "all methods": {"on_each_member's_sign": {"agree": 3, "disagree": 0}, "on_each_pair's_order": {"agree": 3, "disagree": 0}}, "PBEsol against r²SCAN": {"on_each_member's_sign": {"agree": 3, "disagree": 0}, "on_each_pair's_order": {"agree": 3, "disagree": 0}, "mean_difference": 0.0233, "mean_absolute_difference_as_percent_of_the_mean_size": 2.7, "mean_absolute_difference_in_changes_between_members_as_percent_of_their_mean_size": 8.4}, "RPBE against r²SCAN": {"on_each_member's_sign": {"agree": 3, "disagree": 0}, "on_each_pair's_order": {"agree": 3, "disagree": 0}, "mean_difference": -0.177, "mean_absolute_difference_as_percent_of_the_mean_size": 8.3, "mean_absolute_difference_in_changes_between_members_as_percent_of_their_mean_size": 9.9}}}, {"quantity": "its activation energy in the easiest direction, with its effective formation from the bulk at the exact composition, in eV", "methods_and_checks": ["Plane-wave DFT, on the structures of each member's meta-GGA, which began from a learned potential's search. PBEsol and RPBE are single points. A migration barrier is the highest saddle of the lowest route found on which the defect advances without end, over the lowest form that has the same atoms, which needn't lie on that route. The faces are bare and relaxed, and are ideal cuts unless a note says otherwise. A plane's energy here is the mean of an ideal cut's two sides, so a single face of another plane can be lower. This method missed its lab check. The main method differed from 11 measured barriers of a metal's own adatom, on faces of Al, Cu, Ir, Rh and W, by 22% on average (9 too high), and gave no value for 1 more. Our limit for passing is 20%. Vacancies, formation energies and compounds' faces are unchecked."], "members": [{"member": "(001)", "note": "Its cell has 60 sites. Its lowest form, or one on its route, disturbs atoms half a cell apart, and so feels its own image. A larger cell could change its energies by more than in our tests. A repeat in a wider cell, of 96 sites, isn't used, since it lacks a barrier, in some direction or method, that this one has. In r²SCAN the Si adatom on (001) forms for under 0.15 eV, so in equilibrium this face wouldn't stay as it was cut.", "r²SCAN": 2.88, "PBEsol": 3.01, "RPBE": 2.71}, {"member": "(010)", "note": "Its cell has 64 sites.", "r²SCAN": 3.53, "PBEsol": 3.68, "RPBE": 3.31}, {"member": "(111)", "note": "Its cell has 64 sites. The search found other magnetic states, lower by up to 0.08 eV in r²SCAN. Their energies are used, but their structures weren't relaxed again. r²SCAN tends to overstate metals' magnetism.", "r²SCAN": 5.34, "PBEsol": 5.26, "RPBE": 4.95}], "agreement": {"margin": 0.05, "all methods": {"on_each_member's_sign": {"agree": 3, "disagree": 0}, "on_each_pair's_order": {"agree": 3, "disagree": 0}}, "PBEsol against r²SCAN": {"on_each_member's_sign": {"agree": 3, "disagree": 0}, "on_each_pair's_order": {"agree": 3, "disagree": 0}, "mean_difference": 0.0667, "mean_absolute_difference_as_percent_of_the_mean_size": 3.1, "mean_absolute_difference_in_changes_between_members_as_percent_of_their_mean_size": 9.3}, "RPBE against r²SCAN": {"on_each_member's_sign": {"agree": 3, "disagree": 0}, "on_each_pair's_order": {"agree": 3, "disagree": 0}, "mean_difference": -0.26, "mean_absolute_difference_as_percent_of_the_mean_size": 6.6, "mean_absolute_difference_in_changes_between_members_as_percent_of_their_mean_size": 8.9}}}]}